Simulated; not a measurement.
{"formula": "Pb2CrO5", "space_group": "C2/m", "property": "effective masses", "method": {"name": "r²SCAN without spin–orbit coupling or phonons, as the bare bands' conductivity masses, averaged over each edge's carriers at 300 K", "program": "The DFT code and BoltzTraP2 26.3.1", "known_error": "In our tests against HSE06 with spin–orbit coupling, r²SCAN's mean masses were 8% off for the electrons of 12 semiconductors and 13% off for the holes of nine, which were mostly too light."}, "notes": ["A carrier's mass is the harmonic mean over directions.", "The distance to the next band is the least at one k-point, among the states within 0.1 eV of the edge.", "Spin–orbit coupling on its heavy atoms can change the masses markedly.", "Values are capped at 50 mₑ. A heavier mass is only rough, and the interpolation's noise can make it far too light.", "Coordinates of k are in the reciprocal axes of the conventional cell.", "The remaining notes are on the crystal's structure and ground state.", "The gap in r²SCAN is typically 20 to 30% too narrow, by our tests."], "values": {"electron_mass_mₑ": 2.0, "electron_masses_by_direction_mₑ": {"along b": 1.4, "at 9° from the normal to the bc plane": 2.1, "at 9° from c": 3.9}, "electron_density_of_states_mass_mₑ": 2.3, "effective_density_of_conduction_states_at_300_K_per_cm3": 8.7e+19, "conduction_bottom_at": "Γ", "distance_to_the_next_conduction_band_eV": 0.01, "hole_mass_mₑ": 2.0, "hole_masses_by_direction_mₑ": {"along c": 1.2, "along b": 1.4, "normal to the bc plane": "over 50"}, "hole_density_of_states_mass_mₑ": 4.1, "effective_density_of_valence_states_at_300_K_per_cm3": 2.1e+20, "valence_top_at": "near k = (0, 0.5, 0)", "distance_to_the_next_valence_band_eV": 0.25}, "structure": {"cell": {"a": 13.994, "b": 5.705, "c": 7.16, "beta": 114.59}, "sites": [["Pb", "4i", 0.0197, 0, 0.2656], ["Pb", "4i", 0.3576, 0, 0.8897], ["Cr", "4i", 0.3298, 0, 0.3394], ["O", "4g", 0, 0.2478, 0], ["O", "4i", 0.2044, 0, 0.2944], ["O", "4i", 0.403, 0, 0.5897], ["O", "8j", 0.1458, 0.2681, 0.7692]], "relaxed_in": "r²SCAN", "starting_structure": "a measured one from the Crystallography Open Database"}, "ground_state": {"method": "r²SCAN", "program": "dft", "energy_above_hull_meV_per_atom": 0, "magnetic_order": "none"}, "notes_on_the_results": {"notes": ["Holes, whose edge lies at a point near k = (0, 0.5, 0): 1.25 mₑ along c, 1.42 along b and 420 normal to the bc plane, with a harmonic mean of 2.00. Their density-of-states mass, with all bands and valleys, is 4.13 mₑ. At the edge's own wavevector, the next band lies 0.40 eV lower. Among the states within 0.1 eV of the edge, that vertical distance falls to about 0.25 eV."]}, "run_times": {"this_property": ["r²SCAN single point with band energies, 5 runs (16 atoms, 48 k-points): from 12 s (bands at 69 k-points) to 21 s (bands at 320 k-points) on 16 vCPUs (AMD EPYC), summing to 84 s.", "BoltzTraP2, band interpolation and Boltzmann transport (16 atoms, 6 bands, 585 irreducible k-points): 7 s on 4 vCPUs (AMD EPYC).", "Together these used 23 vCPU-minutes."]}}